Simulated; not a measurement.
{"formula": "Ba2VN3", "space_group": "Cmce", "property": "lattice thermal conductivity", "of": {"temperature_K": 600}, "method": {"name": "the phonons' Boltzmann equation with three-phonon, four-phonon and isotope scattering, and wave-like tunnelling between branches, on forces from r²SCAN", "program": "The DFT code, phono3py 4.13 and FourPhonon 1.3, with our own scripts for the force constants", "known_error": "In our test of r²SCAN near 300 K on 7 crystals with such strongly damped phonons, it was typically a factor of 1.4 from the measured value, and mostly too low."}, "notes": ["The crystal is taken as perfectly ordered, and any mixing of its elements on one kind of site, as in a solid solution, would usually lower the conductivity, and greatly if their masses differ widely.", "The conductivity is a mean over directions, for the perfect lattice as it is at 0 K, whether or not that survives to this temperature.", "The force constants were fitted to the forces in 58 randomly displaced supercells, with Born charges found by perturbation theory with r²SCAN.", "The strongest bonds set the cubic forces' share, which says little of a loosely held atom.", "The carriers' medians are weighted by the heat that each mode carries, and that of the free path needn't be the product of the other two. These medians follow whichever modes still carry the heat, so more scattering can raise them.", "The carriers' speed along a direction is only its part that way, and the figures that name no direction are of the mean.", "Branches are counted from the lowest at each wavevector.", "The phonons' mesh has 270 wavevectors, and a listed mode's share of the heat is that of all its equivalent wavevectors together. The modes nearest Γ also stand for the longer waves that the mesh misses, so their shares, and those of the lowest frequencies, depend on the mesh. The four-phonon rates are sampled at random, so the lifetime and share of a mode that is scattered mostly that way can be far off.", "Tunnelling between branches is in the conductivity, and is left out of the shares of the heat and of the medians.", "The grains' walls are taken to scatter every phonon. The values by axis within one grain have the bulk crystal's tunnelling.", "An element's sites are numbered in the order in which the structure lists them.", "Wavevectors q are in the reciprocal axes of the conventional cell.", "The remaining notes are on the crystal's structure and ground state.", "The gap in r²SCAN is typically 20 to 30% too narrow, by our tests."], "caution": "Some of these results are doubtful; see the notes after them.", "values": {"conductivity_W_per_m_K": 1.2, "conductivity_by_axis_W_per_m_K": {"a": 1.8, "b": 0.84, "c": 1.1}, "isotopically_pure_conductivity_W_per_m_K": 1.2, "conductivity_in_100_nm_grains_W_per_m_K": 1.2, "conductivity_by_axis_within_one_100_nm_grain_W_per_m_K": {"a": 1.7, "b": 0.73, "c": 1.1}, "frequency_below_which_heat_is_carried_in_100_nm_grains_cm-1": {"50%": 78, "90%": 480}, "percent_of_heat_by_the_lowest_three_branches_in_100_nm_grains": 36, "lattice_thermal_diffusivity_mm2_per_s": 0.59, "isochoric_heat_capacity_MJ_per_m3_K": 2.1, "heat_carriers": {"median_free_path_nm": 3.3, "median_speed_km_per_s": 2.4, "median_lifetime_ps": 1.9, "percent_of_heat_capacity_that_carries_half_the_heat": 2.0}, "heat_carriers_along_the_best_direction": {"median_speed_km_per_s": 2.3, "median_lifetime_ps": 0.48, "percent_of_heat_capacity_that_carries_half_the_heat": 3.4}, "heat_carriers_along_the_worst_direction": {"median_speed_km_per_s": 1.8, "median_lifetime_ps": 4.4, "percent_of_heat_capacity_that_carries_half_the_heat": 0.22}, "frequency_below_which_heat_is_carried_cm-1": {"50%": 60, "90%": 431}, "percent_of_heat_by_frequency_cm-1": {"0 to 100": 60, "100 to 200": 7, "200 to 300": 10, "300 to 400": 9, "400 to 500": 7, "500 to 600": 0, "600 to 700": 0, "700 to 800": 4, "over 800": 3}, "percent_of_heat_by_branch": {"1": 15, "2": 15, "3": 10, "4": 2, "5": 10, "6": 1, "7 to 72": 47}, "modes_that_carry_the_most_heat": [{"branch": 3, "at": "q = (0, 1/5, 0)", "equivalent_wavevectors": 2, "frequency_cm-1": 27, "speed_km_per_s": 4.5, "lifetime_ps": 13, "percent_of_heat": 3.0}, {"branch": 5, "at": "q = (1/9, 1/5, 1/3)", "equivalent_wavevectors": 8, "frequency_cm-1": 55, "speed_km_per_s": 3.8, "lifetime_ps": 3.5, "percent_of_heat": 2.5}, {"branch": 5, "at": "q = (0, 1/5, 1/3)", "equivalent_wavevectors": 4, "frequency_cm-1": 48, "speed_km_per_s": 3.7, "lifetime_ps": 5.8, "percent_of_heat": 2.3}, {"branch": 2, "at": "q = (0, 1/5, 0)", "equivalent_wavevectors": 2, "frequency_cm-1": 12, "speed_km_per_s": 2.0, "lifetime_ps": 48, "percent_of_heat": 2.2}, {"branch": 2, "at": "q = (0, 1/5, 1/3)", "equivalent_wavevectors": 4, "frequency_cm-1": 27, "speed_km_per_s": 2.7, "lifetime_ps": 9.0, "percent_of_heat": 2.0}, {"branch": 3, "at": "q = (1/9, 0, 0)", "equivalent_wavevectors": 2, "frequency_cm-1": 34, "speed_km_per_s": 5.0, "lifetime_ps": 5.7, "percent_of_heat": 1.9}, {"branch": 3, "at": "q = (1/9, 1/5, 0)", "equivalent_wavevectors": 4, "frequency_cm-1": 38, "speed_km_per_s": 4.4, "lifetime_ps": 4.2, "percent_of_heat": 1.8}, {"branch": 1, "at": "q = (1/9, 1/5, 0)", "equivalent_wavevectors": 4, "frequency_cm-1": 21, "speed_km_per_s": 2.6, "lifetime_ps": 11, "percent_of_heat": 1.7}], "heat_capacity_weighted_anharmonic_linewidth_percent_of_frequency": 6.6, "cubic_forces_at_classical_thermal_displacements_percent_of_harmonic": 21, "four_phonon_percent_of_heat_carrying_phonons_scattering": 22, "tunnelling_percent_of_conductivity": 30}, "structure": {"cell": {"a": 5.885, "b": 11.576, "c": 12.998}, "sites": [["Ba", "8f", 0, 0.0558, 0.1456], ["Ba", "8f", 0, 0.1411, 0.5775], ["V", "8f", 0, 0.245, 0.3321], ["N", "8e", 0.25, 0.277, 0.25], ["N", "8f", 0, 0.0961, 0.3658], ["N", "8f", 0, 0.1665, 0.9426]], "relaxed_in": "r²SCAN", "starting_structure": "a calculated one from the Materials Project"}, "ground_state": {"method": "r²SCAN", "program": "dft", "energy_above_hull_meV_per_atom": 0, "magnetic_order": "none"}, "notes_on_the_results": {"notes": ["The conductivity would be 23% higher without four-phonon scattering, and 1% lower in the relaxation-time approximation.", "Our own correction for the longest sound waves, which phono3py's mesh samples poorly, gives 8% of the conductivity.", "Tunnelling isn't calculated again for the mean values without four-phonon scattering, with one isotope of each element and in grains, but is held at 0.37 W/(m K).", "By the fitted force constants, the lowest optical mode at Γ is 54 cm⁻¹, moving the atoms mostly along a, with 92% of its kinetic energy on Ba (73% on Ba1 and 19% on Ba2); and the lowest mode of the waves that double the cell, at q = (0, 0, 1/2), is 28 cm⁻¹, moving the atoms mostly along b, with 75% of its kinetic energy on Ba (38% on Ba2 and 37% on Ba1), 13% on V and 11% on N. Under 40 cm⁻¹ the fit can be off by tens of cm⁻¹, and can hide a weak instability.", "At 600 K its phonons are strongly damped. Heat then also shifts their frequencies, which is left out, and can change the value by a third or more.", "A separate calculation of its harmonic spectrum, by frozen waves, found no imaginary mode at its own wavevectors.", "The remaining notes are on the crystal's structure and ground state.", "Learned potentials relaxed some other structures of this formula and put them higher, and DFT didn't calculate them, so one may still be lower."]}, "run_times": {"this_property": ["Drawing of randomly displaced supercells: 2 s on 4 vCPUs (Intel Xeon).", "r²SCAN single point, 62 runs: from 12 s (72 atoms, 6 k-points) to 77 s (120 atoms, 12 k-points) on 16 vCPUs, summing to 31 min.", "r²SCAN DFPT permittivity and Born charges with their ground state (24 atoms, 48 k-points, further k-points of its own for the field's response): 66 s on 16 vCPUs (AMD EPYC).", "phono3py and FourPhonon, phonon Boltzmann transport with three-phonon scattering and randomly sampled four-phonon processes, after a fit of force constants to given forces (24 atoms, 270 three-phonon q-points): 7.2 min on 16 vCPUs (Intel Xeon).", "Together these used 10 vCPU-hours."]}}